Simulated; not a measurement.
{"formula": "NiCo3O8", "space_group": "R-3m", "property": "electric field gradients and quadrupole couplings", "method": {"name": "r²SCAN+U+rVV10 (U = 2.4 eV on Ni and 2.3 eV on Co)", "program": "our DFT code", "known_error": "In our tests on 74 crystals, none a known magnet or with a U, 83 quadrupole couplings lay typically 10% from the measured ones, but small ones can be far off, and in four salts with nearly degenerate d orbitals Fe's Mössbauer splittings were mostly 1.6 to 3 times too large."}, "notes": ["The gradients are for atoms at rest. Vzz is the tensor's principal value of largest size. A coupling is the size of eQVzz/h, for the isotope's tabulated quadrupole moment Q (Stone, IAEA, INDC(NDS)-0833, 2021). A site's number counts its element's sites in the structure's order.", "The gradient at Ni is less sure than the known error says. In our repeats of gradients over 0.3 × 10²¹ V/m² that passed our other checks, our DFT code's and VASP's sizes differed by over a quarter at 17 of 48 sites of Ni and 12 of 44 of Ir, against 4% of all others.", "The remaining notes are on the crystal's structure and ground state.", "In our tests on oxides, the gap in r²SCAN with a U missed measured ones by 0.5 eV on average, and was about as often too wide as too narrow.", "r²SCAN+U+rVV10 can choose the wrong magnetic order, or give one to a crystal that really has none."], "caution": "The crystal's structure or ground state is in some doubt; see the notes after the results.", "values": {"sites": {"Ni": {"Vzz_1e21_V_per_m2": -2.53, "asymmetry": 0.22, "isotope": "61Ni", "quadrupole_coupling_size_MHz": 9.93, "highest_NQR_line_MHz": 5.0}, "Co": {"Vzz_1e21_V_per_m2": 13.5, "asymmetry": 0.06, "Vzz_axis": "along c", "isotope": "59Co", "quadrupole_coupling_size_MHz": 137, "highest_NQR_line_MHz": 29.3}, "O1": {"Vzz_1e21_V_per_m2": -2.48, "asymmetry": 0.07, "isotope": "17O", "quadrupole_coupling_size_MHz": 1.53, "highest_NQR_line_MHz": 0.459}, "O2": {"Vzz_1e21_V_per_m2": -3.35, "asymmetry": 0.51, "isotope": "17O", "quadrupole_coupling_size_MHz": 2.08, "highest_NQR_line_MHz": 0.595}}}, "structure": {"cell": {"a": 5.595, "c": 13.104}, "sites": [["Ni", "3a", 0, 0, 0], ["Co", "9e", 0.5, 0, 0], ["O", "6c", 0, 0, 0.2627], ["O", "18h", 0.1657, 0.8343, 0.0712]], "relaxed_in": "r²SCAN+U+rVV10 (U = 2.4 eV on Ni and 2.3 eV on Co)", "starting_structure": "a calculated one from the Materials Project"}, "ground_state": {"method": "r²SCAN+U+rVV10", "program": "our DFT code", "energy_above_hull_meV_per_atom": 189, "magnetic_order": "antiferromagnetic"}, "notes_on_the_results": {"notes": ["Among the atoms of Co, Vzz lies along 3 different directions.", "By Löwdin's projections, Co's d orbitals hold 7.06 electrons, and dxy + dx²−y² − (dxz + dyz)/2 − dz² is +0.35, with z along the axis of Vzz. These counts move charge from anions to cations, so they compare only between sites with like neighbours, and to about 0.03 electron. A positive imbalance makes Vzz more positive, but uneven p orbitals, which aren't counted, often outweigh it.", "The gradients are those of the magnetic state, whose order, uneven filling of the orbitals or slight distortion can give a site a gradient or an asymmetry that the structure's symmetry forbids. Where it makes a site's atoms differ, the largest is given. Vzz runs from +12.9 to +13.5 at Co and from −3.35 to −2.91 at O2. An NQR line leaves out the hyperfine field of that order, which would split it.", "The remaining notes are on the crystal's structure and ground state.", "In its magnetic order, a distortion strains the crystal by up to 0.4%, which is averaged out in the structure that is given.", "The electrons with a U may settle in several states, and this is the lowest that a search found in this cell."]}, "run_times": {"this_property": ["Our DFT code, r²SCAN+U+rVV10 single point with electric field gradients (24 atoms, 200 k-points, spin-polarised): 74 s on 16 vCPUs (AMD EPYC).", "Our DFT code, r²SCAN+U+rVV10 single point (24 atoms, 200 k-points, spin-polarised): 83 s on 16 vCPUs (AMD EPYC).", "Together these used 42 vCPU-minutes."]}}